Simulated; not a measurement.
{"formula": "BaPbF4", "space_group": "P4/mmm", "property": "spin–orbit splittings at the band edges", "method": {"name": "r²SCAN with spin–orbit coupling", "program": "dft", "known_error": "In our tests on 11 semiconductors with no atom heavier than tellurium, r²SCAN's split-off energies were typically 5% under the measured ones (in Carrier and Wei, arXiv:cond-mat/0403409), while its gaps are usually too narrow, and its spin splittings have had only one test against measurement (Sakano et al., arXiv:1205.3005)."}, "notes": ["The bands, and so the gap, were made self-consistent with spin–orbit coupling, with no atom moved.", "The crystal has an inversion, which with time reversal keeps every level twofold, so no band's spins are split.", "The remaining notes are on the crystal's structure and ground state.", "Without spin–orbit coupling, the gap in r²SCAN of a halide of Tl or Pb is typically about 10% too narrow.", "With spin–orbit coupling a gap in r²SCAN is usually too narrow, so it needn't be nearer the real one than the gap without."], "values": {"r²SCAN_gap_without_the_coupling_eV": 4.44, "r²SCAN_gap_with_the_coupling_eV": 4.12, "valence_top_at": "A", "conduction_bottom_at": "Z", "valence_spin_splitting_meV": 0, "valence_spin_splitting_coefficient_α_eV_Å": 0, "conduction_spin_splitting_meV": 0, "conduction_spin_splitting_coefficient_α_eV_Å": 0}, "structure": {"cell": {"a": 4.283, "c": 6.056}, "sites": [["Ba", "1a", 0, 0, 0], ["Pb", "1d", 0.5, 0.5, 0.5], ["F", "4i", 0, 0.5, 0.2601]], "relaxed_in": "r²SCAN", "starting_structure": "a calculated one, made by putting other elements into a structure from the Materials Project or the Crystallography Open Database and relaxing it with the learned potential PET-OMat"}, "ground_state": {"method": "r²SCAN", "program": "dft", "energy_above_hull_meV_per_atom": 7, "magnetic_order": "none"}, "notes_on_the_results": {"notes": ["Without the coupling, neither edge is a threefold level that lies clear of the other bands, so no split-off energy is given."]}, "run_times": {"this_property": ["r²SCAN+SOC single point with band energies (6 atoms, 96 k-points, with a search for the band edges over many further k-points): 5 s on 16 vCPUs (Intel Xeon)."]}}